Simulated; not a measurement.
{"formula": "BeCN2", "space_group": "I-42d", "property": "refractive index and optical absorption", "method": {"name": "r²SCAN by independent particles, moved to HSE06's gap, without excitons, local fields, phonons or spin–orbit coupling", "program": "dft", "known_error": "In our tests on 54 crystals with direct gaps over 1.2 eV, it missed the refractive index measured below the gap by 3% on average, while Abbe numbers were about a quarter too high, and absorption near the edge was often only half the measured."}, "notes": ["Local fields, which are strong in a molecule or a molecular ion, would lower the index most along its bonds, and can halve the birefringence.", "Coordinates of k are in the reciprocal axes of the conventional cell.", "The remaining notes are on the crystal's structure and ground state.", "The gap in r²SCAN is typically 20 to 30% too narrow, by our tests."], "caution": "The crystal's structure or ground state is in some doubt; see the notes after the results.", "structure": {"cell": {"a": 7.723, "c": 5.052}, "sites": [["Be", "8d", 0.0525, 0.25, 0.125], ["C", "8d", 0.5624, 0.25, 0.125], ["N", "16e", 0.0708, 0.6977, 0.3977]], "relaxed_in": "r²SCAN", "starting_structure": "a guess, made by putting other elements into another crystal's structure, and relaxing or resizing it with learned potentials"}, "values": {"refractive_index_at_long_wavelengths": 1.92, "electronic_permittivity": 3.7, "refractive_index_at_589_nm": 1.96, "refractive_index_at_589_nm_by_polarisation": {"across c": 1.72, "along c": 2.36}, "birefringence_at_long_wavelengths": 0.597, "birefringence_at_589_nm": 0.639, "abbe_number": 39, "onset_of_direct_absorption_at_1_per_μm_eV": 6.26, "onset_above_band_gap_eV": 0.46, "onset_of_direct_absorption_at_10_per_μm_eV": 6.41, "direct_absorption_at_589_nm_per_μm": 0, "efficiency_of_an_ideal_solar_cell_0.5_μm_thick_by_direct_absorption_percent": 0.0}, "ground_state": {"method": "r²SCAN", "program": "dft", "energy_above_hull_meV_per_atom": 61, "magnetic_order": "none"}, "notes_on_the_results": {"notes": ["Every transition is moved up by 0.92 eV, which makes the least direct gap 5.85 eV, as in HSE06. The band gap in HSE06 is 5.80 eV, and without phonons nothing is absorbed between the two.", "The transition across r²SCAN's least direct gap, at a point near k = (0, 0, 0.37), is forbidden or nearly so: its Kane energy 2|p|²/m is under 0.01 eV. The first transition at that point whose mean Kane energy is 1 eV or more lies 0.70 eV higher.", "Direct absorption that is under 1 per μm, but can still matter in a thick piece, begins at the least direct gap of 5.85 eV.", "The polarisations' onsets lie close together: their spread, from where one reaches 1 per μm to where all do, is 0.02 eV.", "Up to 13 eV, the mean ε₂, smoothed, has peaks of 9.0 at 7.3 eV and 4.0 at 12.4 eV.", "The onsets share the error of HSE06's gap. In our tests on crystals other than halides to which it gave 4 to 6 eV, HSE06 missed 14 measured band gaps by 0.4 eV on average, nearly always too narrow, and 28 edges of absorption by as much, either way.", "The remaining notes are on the crystal's structure and ground state.", "The crystal lies 61 meV per atom above another structure of this formula, one from our own calculations in space group Cmc2_1."]}, "run_times": {"this_property": ["HSE06 single point with band energies (16 atoms, 45 k-points, bands at 3 k-points): 17 s on 16 vCPUs (AMD EPYC).", "r²SCAN single point with independent-particle optics, 2 runs (16 atoms, 108 k-points): 15 s (1 k-point for the optics, 27 empty bands) and 3.8 min (39 empty bands) on 4 vCPUs (Intel Xeon).", "Together these used 21 vCPU-minutes."]}}